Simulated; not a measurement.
{"formula": "Sn3(PO4)F3", "space_group": "R3", "property": "Seebeck coefficient against doping and temperature", "of": {"carriers": "holes"}, "method": {"name": "Boltzmann equation at a constant relaxation time, on HSE06's bands with spin–orbit coupling, as our own script fitted them to its levels and r²SCAN's", "program": "The DFT code and BoltzTraP2 26.3.1"}, "notes": ["BoltzTraP2 interpolated the bands from 378 k-points that symmetry leaves distinct, and misses further points near the edges by about 2 meV.", "Each mass is that of one parabolic band with as many holes and the same conductivity or Seebeck coefficient.", "The values without an axis are for grains of all orientations side by side.", "While one sign of carrier conducts, the coefficient depends on how the relaxation time changes with energy, and not on its length. The second set of values has scattering in proportion to the density of states, which in doped crystals missed measurements by more, nearly always falling short, and sometimes had the wrong sign.", "Doping only moves the Fermi level in the static crystal's bands, which is crude at 10²¹ per cm³. Phonon drag and polarons are left out, and whether the crystal can be so doped or so heated isn't calculated.", "The remaining notes are on the crystal's structure and ground state.", "The gap in r²SCAN is typically 20 to 30% too narrow, by our tests."], "caution": "Some of these results are doubtful; see the notes after them.", "structure": {"cell": {"a": 11.953, "c": 4.64}, "sites": [["Sn", "9b", 0.0962, 0.5488, 0], ["P", "3a", 0, 0, 0.8362], ["O", "3a", 0, 0, 0.5008], ["O", "9b", 0.0853, 0.9447, 0.9357], ["F", "9b", 0.1315, 0.3966, 0.055]], "relaxed_in": "r²SCAN", "starting_structure": "a measured one from the Crystallography Open Database"}, "values": {"net_doping_per_cm3": [1e+18, 1e+19, 1e+20, 1e+21], "seebeck_coefficient_microvolt_per_K": {"300 K": [755, 556, 358, 164], "600 K": [808, 610, 411, 212], "900 K": [832, 634, 435, 235]}, "seebeck_coefficient_with_scattering_by_density_of_states_microvolt_per_K": {"300 K": [726, 527, 331, 152], "600 K": [816, 618, 420, 228], "900 K": [857, 658, 460, 264]}, "seebeck_coefficient_by_axis_microvolt_per_K": {"a": {"300 K": [764, 566, 368, 171], "600 K": [815, 617, 418, 218], "900 K": [839, 640, 442, 241]}, "c": {"300 K": [732, 534, 336, 145], "600 K": [788, 590, 391, 193], "900 K": [810, 612, 413, 213]}}, "conductivity_over_relaxation_time_1e18_per_ohm_m_s": {"300 K": [0.008, 0.08, 0.8, 7.9], "600 K": [0.0074, 0.074, 0.73, 7.2], "900 K": [0.0068, 0.068, 0.68, 6.6]}, "conductivity_over_relaxation_time_by_axis_1e18_per_ohm_m_s": {"a": {"300 K": [0.0083, 0.084, 0.84, 8.6], "600 K": [0.0082, 0.082, 0.82, 8.1], "900 K": [0.0078, 0.078, 0.78, 7.7]}, "c": {"300 K": [0.0074, 0.073, 0.73, 6.5], "600 K": [0.0057, 0.057, 0.57, 5.3], "900 K": [0.0048, 0.048, 0.48, 4.5]}}, "fermi_level_below_the_valence_band_top_eV": {"300 K": [-0.17, -0.11, -0.04, 0.03], "600 K": [-0.38, -0.26, -0.14, -0.01], "900 K": [-0.6, -0.43, -0.25, -0.05]}, "conductivity_mass_in_electron_masses": {"300 K": [3.5, 3.5, 3.5, 3.6], "600 K": [3.8, 3.8, 3.8, 3.9], "900 K": [4.2, 4.2, 4.2, 4.3]}, "seebeck_mass_in_electron_masses": {"300 K": [7.6, 7.6, 7.5, 7.0], "600 K": [5.7, 5.7, 5.7, 5.3], "900 K": [4.6, 4.6, 4.6, 4.3]}, "highest_power_factor_over_relaxation_time_1e10_W_per_m_K2_s": {"300 K": 21, "600 K": 32, "900 K": 36}, "doping_at_that_power_factor_per_cm3": {"300 K": 1e+21, "600 K": 1e+21, "900 K": 1e+21}, "seebeck_coefficient_at_that_power_factor_microvolt_per_K": {"300 K": 167, "600 K": 212, "900 K": 235}, "gap_of_these_bands_eV": 4.85}, "ground_state": {"method": "r²SCAN", "program": "dft", "energy_above_hull_meV_per_atom": 0, "magnetic_order": "none"}, "notes_on_the_results": {"notes": ["The bands are r²SCAN's, corrected by a fit to HSE06's own levels at 40 k-points. Near the edges the fit misses a point that is left out of it by about 4 meV, on average.", "The bands have a gap of 4.85 eV, against a gap of 4.25 eV in r²SCAN with spin–orbit coupling.", "Within 0.3 eV of their top, the valence bands have maxima at a point near k = (0, 0, 0.11) (2 valleys), at the zone-boundary point k = (0, 1, 0.5) (one valley) and at Γ (one valley, with one spin, 0.04 eV lower). Here k is in the reciprocal axes of the conventional cell. Valleys with a barrier of under 15 meV between them count as one. Where the coupling parts the spins, a valley that is named for a point may lie beside it.", "The highest power factor is sought among the dopings of 10¹⁷ to 10²¹ per cm³ that give the coefficient the carriers' own sign, and leave the Fermi level within 0.5 eV of the gap. At 600 and 900 K it is still rising at one of those limits."], "on_the_method": {"known_error": "In our only tests with gaps over 1 eV in r²SCAN, on three oxides and TiCoSb, whose gaps reach 2.2 eV, it fell short of all 14 measured coefficients, typically by a third."}}, "run_times": {"this_property": ["r²SCAN+SOC single point with band energies, 6 runs (11 atoms, 54 k-points): from 9 s (bands at 4 k-points) to 41 s (bands at 131 k-points) on 16 vCPUs (AMD EPYC), summing to 2.4 min.", "Gaussian-process model of a hybrid's correction to the bands, 3 runs: 2 to 4 s each on 4 vCPUs (AMD EPYC), summing to 9 s.", "HSE06+SOC single point with band energies, 2 runs (11 atoms, 28 k-points, light settings): 2.4 min (bands at 14 k-points) and 3.5 min (bands at 18 k-points) on 16 vCPUs (AMD EPYC).", "BoltzTraP2, band interpolation and Boltzmann transport (11 atoms, 12 bands, 378 irreducible k-points): 9 s on 4 vCPUs (AMD EPYC).", "BoltzTraP2, band interpolation and search for valleys (11 atoms, 12 bands, 378 irreducible k-points): 5 s on 4 vCPUs (AMD EPYC).", "Together these used 2.2 vCPU-hours."]}}